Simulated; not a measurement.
{"formula": "Ba4Ir", "space_group": "I4_1/amd", "property": "magnetic ground state among collinear orders", "method": {"name": "r²SCAN", "program": "dft", "known_error": "On metals with no moment on V to Ni or in an f shell in our tests, it told rightly whether a magnet has a net moment or is an antiferromagnet in 4 of 7, gave moments to 7 of 18 that have no magnetic order, and made weak magnets' moments several times too large. Its competing phases and elements may have used any of our builds. Put on one zero, their energies agreed within 0.13 meV per atom in nine of ten, but about one magnetic run in fifty ended in another state."}, "notes": ["The moments are spins alone, and a site's is that within a sphere whose radius is about 0.4 of its atom's shortest bond.", "The values with spin–orbit coupling rest on a further run, with no atom moved and the spins started along c. All the others leave it out.", "r²SCAN can give a metal moments that are too large, or that the real one lacks, and can choose the wrong order."], "caution": "Some of these results are doubtful; see the notes after them.", "structure": {"origin_choice": 2, "cell": {"a": 9.944, "c": 9.71}, "sites": [["Ba", "16h", 0, 0.0438, 0.1918], ["Ir", "4a", 0, 0.75, 0.125]], "relaxed_in": "r²SCAN", "starting_structure": "a calculated one, made by putting other elements into a structure from the Materials Project or the Crystallography Open Database and relaxing it with the learned potential PET-OMat"}, "values": {"magnetic_order": "ferromagnetic", "kind_of_order_is_decided_in_this_method": false, "net_moment_μB_per_formula_unit": 0.29, "magnetisation_T": 0.014, "site_moments_μB": {"Ir": 0.04}, "spin_polarisation_at_fermi_level_percent": -6, "with_spin_orbit": {"net_spin_moment_μB_per_formula_unit": 0.3}, "without_it_on_the_same_k_points": {"net_spin_moment_μB_per_formula_unit": 0.31}, "list_of_orders": [{"order": "parallel spins", "energy_meV_per_magnetic_atom": 0}, {"order": "no moments", "energy_meV_per_magnetic_atom": 47}]}, "ground_state": {"method": "r²SCAN", "program": "dft", "energy_above_hull_meV_per_atom": 28}, "notes_on_the_results": {"notes": ["By their coarse meshes of k-points, the list's energies can be several meV off.", "The polarisation is averaged over about 0.1 eV, and is negative since it favours the minority spin.", "The crystal lies 28 meV per atom above another structure of this formula, one from OQMD in space group Cmmm.", "The magnetic order is undecided, since no order with opposed spins was tried. The values are for parallel spins.", "This is the lowest state found from two collinear starts. The list's distances and energies, per Ir, are from rougher runs with fewer k-points, on the structure relaxed from parallel spins. With the two compared states relaxed and with the full k-points, the best other state lies 39 meV per Ir higher. Most of the moment lies outside the spheres of the atoms that count as magnetic, so these energies aren't couplings between those atoms' spins."]}}